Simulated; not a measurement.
{"formula": "InGa2As3", "space_group": "Cc", "property": "vacancy", "of": {"defect": "As vacancy", "site": ["As", "4a", 0.364, 0.4071, 0.1102], "charge": 0}, "method": {"name": "r²SCAN+rVV10 supercell, relaxed in a fixed cell", "program": "dft", "known_error": "In 25 pure metals the vacancy's energy was 0.3 eV from the measured one on average and up to 1.1 eV off, and five vacancies other than O's in compounds with a gap were 0.2 to 1.1 eV too low; no alloy or metallic compound was checked, and of magnetic compounds only two oxides, whose O vacancies were 0.3 and 0.9 eV too high."}, "notes": ["It is in a supercell of 60 atoms that repeats every 11.5 Å.", "In the compound the chemical potential of As is at most its element's, and wherever it is lower, the vacancy costs less by as much.", "Only the neutral defect was calculated, though in a crystal with a gap a charged one may cost less.", "An element's sites are numbered in the order in which the structure lists them."], "caution": "The crystal's structure or ground state is in some doubt; see the notes after the results.", "structure": {"cell": {"a": 7.085, "b": 12.295, "c": 7.073, "beta": 109.27}, "sites": [["In", "4a", 0, 0.086, 0], ["Ga", "4a", 0.0003, 0.417, -0.0001], ["Ga", "4a", 0.4992, 0.246, -0.0006], ["As", "4a", 0.364, 0.4071, 0.1102], ["As", "4a", 0.3675, 0.2399, 0.6302], ["As", "4a", 0.3918, 0.0817, 0.1321]], "relaxed_in": "r²SCAN+rVV10", "starting_structure": "a calculated one from the Alexandria database"}, "values": {"formation_energy_with_its_atom_put_in_its_element_eV": 2.97, "the_same_with_no_atom_moved_eV": 3.48, "element_as": "grey As (space group R-3m)", "change_of_net_moment_muB": null}, "ground_state": {"method": "r²SCAN+rVV10", "program": "dft", "energy_above_hull_meV_per_atom": 11, "magnetic_order": "none"}, "notes_on_the_results": {"notes": ["Of the sites that DFT relaxed, the cheapest is As1. In the unrelaxed cell, electrons or holes crowd the bands, for which our own rough estimate has taken 0.24 eV off. Without such corrections, relaxing gains 0.76 eV.", "Relaxing moves the nearest atoms: 2 Ga by between 0.21 Å inwards and 0.34 Å outwards; 2 In by 0.33 to 0.81 Å inwards. The distances that shorten by 0.4 Å or more, to under 3.6 Å, are 1 In–In from 4.12 to 3.10 Å and 1 Ga–In from 4.10 to 3.08 Å.", "It has a moment of 0.33 μB. This cell's electrons don't divide between the spins in whole numbers, as a lone defect's would, so its moment is unsure. The crystal's gap in r²SCAN+rVV10 is 0.64 eV, and the vacancy leaves 1.0 electrons in it, about 0.4 eV above the valence band (from 0.3 to 1.0 eV in this cell). In so small a cell, the vacancy's energy can lie 0.5 eV from a lone one's.", "A learned potential (PET-OMat) gave DFT its first guesses, and found no other low minimum by pushing the atoms around this vacancy. From the undistorted crystal, DFT reached the same energy. Also relaxed: As3, 0.31 eV higher (its largest move is In's 0.93 Å, its shortest new contact is Ga–In at 2.98 Å and its highest filled level lies about 0.3 eV above the valence band); As2 from its first guess, 0.34 eV higher (its largest move is In's 0.97 Å, its shortest new contact is Ga–In at 3.05 Å and its highest filled level lies about 0.3 eV above the valence band); As2 from a pushed guess, 0.40 eV higher (its largest move is In's 0.97 Å, its shortest new contact is Ga–In at 3.02 Å and its highest filled level lies about 0.5 eV above the valence band).", "The remaining notes are on the crystal's structure and ground state.", "At its size, the gap in r²SCAN+rVV10 is typically 20 to 40% too narrow, by our tests, and can be under half the real one."]}, "run_times": {"this_property": ["The learned potential PET-OMat, relaxations of a supercell with a vacancy (59 atoms, 3 defect positions): 45 s on 16 vCPUs (Intel Xeon).", "r²SCAN+rVV10 relaxation in a fixed cell, 17 runs (9 k-points): from 48 s (59 atoms, 4 steps) to 2.5 min (59 atoms, spin-polarised, 7 steps) on 16 vCPUs (AMD EPYC), summing to 25 min.", "r²SCAN+rVV10 single point, 21 runs: from 16 s (12 atoms, 150 k-points) to 3.9 min (59 atoms, 30 k-points, spin-polarised) on 16 vCPUs (AMD EPYC), summing to 27 min.", "r²SCAN+rVV10 single point (12 atoms, 45 k-points): 12 s on 4 vCPUs (AMD EPYC).", "Together these used 14 vCPU-hours.", "Its runs, timed or not, include those on the perfect crystal, but not any shared ones behind its element's energy."]}}